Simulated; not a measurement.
{"formula": "Sr2CrSbO6", "space_group": "Fm-3m", "property": "relaxed structure and formation energy", "method": {"name": "r²SCAN+U (U = 1 eV on Cr)", "program": "dft", "known_error": "On oxides and halides with a U in our tests, it missed measured formation enthalpies by 0.03 eV per atom and volumes by 1% on average. Its competing phases and elements may have used any of our builds. Put on one zero, their energies agreed within 0.13 meV per atom in nine of ten, but about one magnetic run in fifty ended in another state."}, "notes": ["A learned potential took the relaxation's first steps, and DFT finished it. No distortion of lower symmetry was looked for, except any that an order of spins or orbitals brings, so the crystal may be unstable against one.", "The values with spin–orbit coupling rest on a further run, with no atom moved and the spins started along c. All the others leave it out.", "The hull is built from a list of measured and predicted phases of these elements, in the same method. Most of those were relaxed by a learned potential and then loosely by DFT, which in a few left the potential's cell as it was.", "The energies of the metals with a U, and of O₂, F₂ and Cl₂, each have a shift that is fitted to measured formation enthalpies.", "The formation energy is relative to fcc Sr (ferromagnetic in r²SCAN, unlike the real metal; the moments lower that metal by about 8 meV per Sr atom), Cr's fitted energy, rhombohedral Sb and O₂'s fitted energy.", "The relaxed crystal is itself among the listed phases, one from the Materials Project.", "Its gap is called direct or indirect in the zone of the magnetic cell, which is twice as large as the crystal's primitive cell and folds its bands.", "In our tests on oxides, the gap in r²SCAN with a U missed measured ones by 0.5 eV on average, and was about as often too wide as too narrow.", "r²SCAN+U can choose the wrong magnetic order, or give one to a crystal that really has none."], "caution": "Some of these results are doubtful; see the notes after them.", "structure": {"cell": {"a": 7.888}, "sites": [["Sr", "8c", 0.25, 0.25, 0.25], ["Cr", "4a", 0, 0, 0], ["Sb", "4b", 0.5, 0.5, 0.5], ["O", "24e", 0.2512, 0, 0]], "relaxed_in": "r²SCAN+U (U = 1 eV on Cr)", "before_relaxation": {"source": "a calculated one from the Materials Project", "space_group": "Fm-3m", "cell": {"a": 7.998}, "sites": [["Sr", "8c", 0.25, 0.25, 0.25], ["Cr", "4a", 0, 0, 0], ["Sb", "4b", 0.5, 0.5, 0.5], ["O", "24e", 0.2516, 0, 0]]}}, "values": {"formation_energy_eV_per_atom": -2.61, "energy_above_hull_meV_per_atom": 8, "band_gap_eV": 1.83, "gap_is_direct": true, "least_direct_gap_eV": 1.83, "density_g_per_cm3": 6.02, "volume_Å3_per_atom": 12.27, "magnetic_order": "antiferromagnetic", "kind_of_order_is_decided_in_this_method": true, "net_moment_μB_per_formula_unit": 0.0, "formation_energy_with_spin_orbit_eV_per_atom": -2.606, "band_gap_with_spin_orbit_eV": 1.83, "dimensions_of_bonding": 3, "is_polar": false, "nearest_neighbours_Å": {"Sb–O": 1.96, "Cr–O": 1.98, "Sr–O": 2.79}, "neighbours": {"Sr": "12 O at 2.79 Å [SrO₁₂ cuboctahedron]", "Cr": "6 O at 1.98 Å [CrO₆ octahedron]", "Sb": "6 O at 1.96 Å [SbO₆ octahedron]", "O": "1 Sb at 1.96 Å, 1 Cr at 1.98 Å (Sb–O–Cr 180°) and 4 Sr at 2.79 Å"}, "shortest_distances_of_other_pairs_Å": {"Sr–Cr": 3.42, "Sr–Sb": 3.42, "Sr–Sr": 3.94, "Cr–Sb": 3.94}, "lowest_mixture_of_other_formulas": [{"formula": "Sr2Sb2O7", "space_group": "Imma", "share_of_atoms": 0.412, "formation_energy_eV_per_atom": -2.429, "structure_is_from": "the Materials Project"}, {"formula": "SrCr2O4", "space_group": "Pmmn", "share_of_atoms": 0.35, "formation_energy_eV_per_atom": -2.66, "structure_is_from": "the Materials Project"}, {"formula": "Sr6Sb2O11", "space_group": "P1", "share_of_atoms": 0.237, "formation_energy_eV_per_atom": -2.74, "structure_is_by_analogy": true}], "energy_above_that_mixture_meV_per_atom": -27}, "notes_on_the_results": {"notes": ["Through its 12 O, Sr shares faces with 6 Sr, 4 Cr and 4 Sb, and corners with 12 Sr. Through its 6 O, Cr shares faces with 8 Sr, and corners with 6 Sb. Through its 6 O, Sb shares faces with 8 Sr, and corners with 6 Cr.", "The crystal lies 8 meV per atom above another structure of this formula, one from the Materials Project in space group C2/m. That structure has a formation energy of −2.618 eV per atom and 12.3 Å³ per atom, and is listed with 10 atoms in its primitive cell. On its own mesh of k-points, that structure's gap is 1.8 eV in r²SCAN+U (a full calculation may find another magnetic order, and a gap that differs by about 1 eV). The Materials Project or the COD lists a sample in that space group.", "In rougher runs, whose k-points may differ, another magnetic order lies only 1.3 meV per Cr above the one that is given, and has a gap in r²SCAN+U that is about 0.3 eV wider.", "Occupations of the d shells' natural orbitals, out of 1 for each spin, with U = 1 eV on Cr: Cr, majority 0.98 × 3, 0.28 × 2 and minority 0.23, 0.22, 0.11 × 3."]}, "run_times": {"relaxation_and_ground_state": ["The learned potential PET-OMat, first guess at the structure, which DFT may not use (10 atoms): 9 s on 4 vCPUs (AMD EPYC).", "r²SCAN+U single point, 6 runs (spin-polarised): from 6 s (10 atoms, 4×4×4 k-mesh, light settings) to 13 s (10 atoms, 432 k-points) on 4 vCPUs (AMD EPYC), summing to 54 s.", "r²SCAN+U single point (20 atoms, 216 k-points, spin-polarised): 16 s on 16 vCPUs (AMD EPYC).", "r²SCAN+U relaxation (10 atoms, 4×4×4 k-mesh, spin-polarised, 5 steps): 14 s on 4 vCPUs (AMD EPYC).", "r²SCAN+U single point (10 atoms, 4×4×4 k-mesh, light settings): 3 s on 4 vCPUs (AMD EPYC).", "r²SCAN+U single point with band energies, 2 runs (20 atoms, 216 k-points, spin-polarised): 11 s (bands at 48 k-points) and 11 s (bands at 4 k-points) on 16 vCPUs (AMD EPYC).", "r²SCAN+U single point with band energies (20 atoms, 36 k-points, bands at 9 k-points, spin-polarised): 17 s on 4 vCPUs (AMD EPYC).", "r²SCAN+U+SOC single point with band energies (20 atoms, 36 k-points, bands at 9 k-points): 18 s on 16 vCPUs (AMD EPYC).", "Together these used 21 vCPU-minutes."]}}